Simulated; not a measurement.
{"material": "amorphous Si₀.₈Ti₀.₂O₁.₂₂N₀.₅₂ on 4H-SiC", "family": "amorphous insulators on GaN and silicon carbide", "design": {"channel": "4H-SiC", "host": "Si", "guest": "Ti", "share": 0.2, "nitrogen": 0.3}, "what": "one cell of amorphous Si₀.₈Ti₀.₂O₁.₂₂N₀.₅₂", "formula": "Ti9N24O54Si36", "method": "Quenched from the melt with the learned potential PET-MAD, which also gave the vibrations, and relaxed with its cell in r²SCAN (our DFT code). The gap with vibrations is from one snapshot, so its difference from the gap at rest is noisy. A gap is at Γ. It passes over one filled level for every 20 anions, and up to as many empty ones that are spread over fewer than ten atoms. The optical permittivity is from r²SCAN in VASP.", "check_against_measurements": {"summary": "Barriers for holes were compared with 18 photoemission values from three groups, mostly of simple oxides on GaN. A change of insulator within one group's values was 0.63 eV off, against 1.03 eV for predicting no change, but among the metal oxides alone it was hardly better than predicting no change. Barriers for electrons failed the same check (1.6 eV off, no better than no change), and oxynitrides, the interface's own dipole and the other properties are unchecked.", "properties": {"barrier for holes": {"bar": "missed, with an error in a change of 0.63 eV, where 0.5 was allowed and predicting no change gives 1.03", "least_change_taken_as_resolved": "0.65 eV"}}, "failed": {"barrier for electrons": "an error in a change of 1.63 eV, against a bar of 0.50 and 1.60 for predicting no change"}}, "known_limit": "Against 12 measured cases on GaN and SiC, ten of this method's conduction edges were within about 0.8 eV, as often high as low. MgO's was about 3 eV too low, and that of an oxide of Al and Ti 1.5 eV too high. So a change in the barrier for electrons between insulators was no better than predicting none.", "caveats": ["By our own rule, a cell is partly crystallised if its cations' strongest Bragg peak is over half a perfect crystal's. Glassy ones have 0.15 to 0.4 of it, and some lie between.", "The hybrid's gaps of these glasses can miss those of real films by about 2 eV either way. Silica's is 9.9 eV against a measured 8.9 (Afanas'ev and Stesmans, 2000), and MgO's barriers on GaN are 2.3 eV for holes and 0.1 for electrons, against a measured 1.2 and 2.8 (Supardan and colleagues, 2019)."], "quench_ps": 14.1, "partly_crystallised": false, "density_g_cm3": 2.515, "optical_permittivity_zz": 3.035, "gap_ev": {"r2scan": 2.835, "hse06": 3.987, "dielectric_dependent_pbe0": 5.494, "dielectric_dependent_pbe0_with_vibrations": 5.147}, "cations": {"Si": {"anions_around": 4.056, "median_bond_angstrom": 1.659}, "Ti": {"anions_around": 5.333, "median_bond_angstrom": 1.964}}, "largest_force_left_ev_angstrom": 0.041, "structure_from_learned_potential": {"lattice_angstrom": [[12.072, 0.0, 0.0], [0.0, 12.072, 0.0], [0.0, 0.0, 12.072]], "sites_fractional": [["O", 0.257, 0.3894, 0.1295], ["O", 0.0003, 0.4382, 0.7917], ["O", 0.4947, 0.1315, 0.5071], ["N", 0.8665, 0.239, 0.1051], ["Si", 0.6393, 0.5048, 0.033], ["O", 0.1281, 0.4373, 0.4151], ["O", 0.7586, 0.2405, 0.8985], ["Si", 0.4171, 0.5201, 0.9004], ["Si", 0.8586, 0.0849, 0.4322], ["O", 0.2004, 0.1955, 0.2242], ["O", 0.903, 0.9483, 0.4442], ["O", 0.3067, 0.0431, 0.6029], ["Ti", 0.6644, 0.7085, 0.8983], ["Si", 0.7946, 0.5314, 0.4714], ["O", 0.1026, 0.8283, 0.3915], ["Si", 0.1338, 0.1842, 0.1038], ["O", 0.5581, 0.7134, 0.0261], ["O", 0.1948, 0.1415, 0.9921], ["O", 0.3951, 0.6905, 0.6303], ["Si", 0.7936, 0.9323, 0.9719], ["N", 0.381, 0.5593, 0.2266], ["O", 0.6958, 0.8505, 0.9455], ["O", 0.3552, 0.1084, 0.3571], ["Si", 0.7483, 0.2673, 0.0307], ["O", 0.4811, 0.3056, 0.1743], ["O", 0.7551, 0.1271, 0.5063], ["Si", 0.4578, 0.613, 0.3294], ["O", 0.076, 0.2994, 0.0738], ["N", 0.6106, 0.6949, 0.7347], ["N", 0.3294, 0.3365, 0.3661], ["O", 0.4314, 0.6318, 0.8284], ["Si", 0.217, 0.4907, 0.0495], ["Si", 0.7344, 0.7194, 0.6729], ["O", 0.0873, 0.0835, 0.6153], ["O", 0.68, 0.263, 0.6798], ["O", 0.378, 0.6388, 0.4317], ["Si", 0.0765, 0.1937, 0.537], ["Si", 0.1338, 0.1273, 0.8728], ["O", 0.9187, 0.8558, 0.9204], ["N", 0.9238, 0.4398, 0.0198], ["Si", 0.3223, 0.6332, 0.122], ["O", 0.7606, 0.7643, 0.1834], ["Ti", 0.6482, 0.4166, 0.6571], ["O", 0.1581, 0.8863, 0.6573], ["N", 0.7381, 0.4136, 0.531], ["O", 0.6633, 0.3442, 0.28], ["Si", 0.9299, 0.7245, 0.8515], ["O", 0.889, 0.6048, 0.1623], ["Si", 0.192, 0.0166, 0.6664], ["O", 0.5399, 0.4867, 0.9456], ["Si", 0.3122, 0.6243, 0.5465], ["O", 0.3689, 0.2956, 0.6317], ["Si", 0.0111, 0.4875, 0.9164], ["Si", 0.0836, 0.7102, 0.4526], ["O", 0.7447, 0.8443, 0.6122], ["O", 0.2172, 0.0629, 0.7901], ["N", 0.3365, 0.5511, 0.0057], ["N", 0.8449, 0.0903, 0.2901], ["N", 0.7507, 0.5566, 0.3338], ["Si", 0.8007, 0.1216, 0.1585], ["Si", 0.7731, 0.2977, 0.7796], ["O", 0.5686, 0.1444, 0.3016], ["N", 0.9633, 0.6222, 0.9386], ["O", 0.6955, 0.3855, 0.0431], ["N", 0.9798, 0.3909, 0.256], ["Si", 0.0201, 0.9264, 0.356], ["Ti", 0.3704, 0.3998, 0.2294], ["O", 0.6124, 0.5288, 0.163], ["N", 0.0753, 0.0512, 0.3604], ["N", 0.807, 0.7138, 0.7924], ["Ti", 0.0083, 0.1564, 0.2876], ["O", 0.1909, 0.6798, 0.5268], ["O", 0.8686, 0.7352, 0.3566], ["Si", 0.9599, 0.3496, 0.125], ["Si", 0.5716, 0.8594, 0.3071], ["Si", 0.4866, 0.0801, 0.3823], ["N", 0.8036, 0.988, 0.099], ["O", 0.3721, 0.7579, 0.1202], ["O", 0.366, 0.4254, 0.8145], ["N", 0.0965, 0.3134, 0.6124], ["O", 0.4996, 0.9474, 0.379], ["O", 0.5593, 0.8918, 0.1734], ["N", 0.9477, 0.1951, 0.4708], ["Si", 0.5936, 0.2449, 0.2147], ["Si", 0.2679, 0.2128, 0.3395], ["O", 0.8167, 0.0183, 0.8689], ["Si", 0.49, 0.6323, 0.7074], ["Ti", 0.8138, 0.265, 0.5576], ["O", 0.0372, 0.741, 0.7706], ["N", 0.8888, 0.2695, 0.7022], ["O", 0.9636, 0.89, 0.2388], ["Ti", 0.7989, 0.8019, 0.4792], ["O", 0.1878, 0.602, 0.1268], ["N", 0.5089, 0.4936, 0.6631], ["N", 0.7375, 0.5945, 0.9861], ["O", 0.9956, 0.7598, 0.5547], ["N", 0.2015, 0.2061, 0.4661], ["O", 0.9519, 0.9233, 0.7083], ["O", 0.0839, 0.2412, 0.8256], ["N", 0.7694, 0.6529, 0.5466], ["Si", 0.9356, 0.9683, 0.8326], ["Si", 0.8135, 0.6608, 0.2575], ["Si", 0.6443, 0.4776, 0.284], ["Si", 0.0388, 0.8254, 0.6668], ["N", 0.526, 0.7276, 0.2806], ["O", 0.5375, 0.5063, 0.3624], ["O", 0.9225, 0.4882, 0.46], ["O", 0.7382, 0.4299, 0.7798], ["N", 0.2915, 0.4918, 0.5936], ["N", 0.6724, 0.1783, 0.1163], ["O", 0.0314, 0.0408, 0.8844], ["Si", 0.3837, 0.425, 0.6788], ["Si", 0.8685, 0.5708, 0.0332], ["O", 0.0499, 0.6169, 0.3626], ["O", 0.0373, 0.1021, 0.1451], ["Si", 0.5085, 0.7685, 0.1364], ["Ti", 0.355, 0.1702, 0.5438], ["Si", 0.0134, 0.48, 0.3578], ["Si", 0.0218, 0.3185, 0.7315], ["Ti", 0.2162, 0.3757, 0.5101], ["Ti", 0.8157, 0.8974, 0.232], ["O", 0.6985, 0.8742, 0.3602], ["O", 0.1392, 0.4674, 0.9461]]}, "structure_after_r2scan": {"lattice_angstrom": [[12.639, 0.042, -0.22], [0.042, 11.594, -0.347], [-0.22, -0.347, 11.92]], "sites_fractional": [["O", 0.2622, 0.3975, 0.1058], ["O", 0.0069, 0.4459, 0.783], ["O", 0.487, 0.1493, 0.518], ["N", 0.8602, 0.2345, 0.097], ["Si", 0.632, 0.5336, 0.0504], ["O", 0.1281, 0.4219, 0.4188], ["O", 0.7433, 0.2546, 0.8978], ["Si", 0.4363, 0.5277, 0.9086], ["Si", 0.8479, 0.0893, 0.4271], ["O", 0.2226, 0.1799, 0.2115], ["O", 0.9057, 0.9566, 0.4437], ["O", 0.2973, 0.0245, 0.6041], ["Ti", 0.668, 0.687, 0.8719], ["Si", 0.8119, 0.5277, 0.4698], ["O", 0.0975, 0.8399, 0.3904], ["Si", 0.1335, 0.1795, 0.1113], ["O", 0.5674, 0.678, 0.0547], ["O", 0.1779, 0.1223, 0.9955], ["O", 0.3897, 0.6851, 0.6535], ["Si", 0.7769, 0.9252, 0.9576], ["N", 0.3959, 0.5647, 0.2303], ["O", 0.6809, 0.84, 0.9285], ["O", 0.3603, 0.1033, 0.3649], ["Si", 0.7412, 0.2823, 0.034], ["O", 0.4855, 0.308, 0.1631], ["O", 0.7493, 0.1271, 0.5022], ["Si", 0.4676, 0.6156, 0.3448], ["O", 0.0785, 0.2968, 0.0707], ["N", 0.6239, 0.6577, 0.691], ["N", 0.3359, 0.3391, 0.345], ["O", 0.4942, 0.6318, 0.8387], ["Si", 0.2296, 0.5104, 0.0386], ["Si", 0.7384, 0.7149, 0.6555], ["O", 0.0877, 0.063, 0.5936], ["O", 0.6811, 0.2774, 0.6751], ["O", 0.3885, 0.6387, 0.4468], ["Si", 0.0721, 0.168, 0.506], ["Si", 0.1178, 0.1238, 0.8738], ["O", 0.9019, 0.8554, 0.9151], ["N", 0.9299, 0.4298, 0.0065], ["Si", 0.3405, 0.6465, 0.1292], ["O", 0.7612, 0.7534, 0.184], ["Ti", 0.6491, 0.4361, 0.6529], ["O", 0.1503, 0.8723, 0.6739], ["N", 0.7455, 0.4216, 0.5329], ["O", 0.6585, 0.3393, 0.2922], ["Si", 0.9174, 0.7182, 0.8482], ["O", 0.8847, 0.5869, 0.1609], ["Si", 0.1855, 0.006, 0.6626], ["O", 0.5404, 0.4702, 0.9666], ["Si", 0.3121, 0.6247, 0.5505], ["O", 0.3408, 0.2882, 0.6394], ["Si", 0.0137, 0.4914, 0.9143], ["Si", 0.0901, 0.7147, 0.4462], ["O", 0.74, 0.8468, 0.6079], ["O", 0.1996, 0.0652, 0.7876], ["N", 0.3446, 0.5732, 0.9976], ["N", 0.8305, 0.0944, 0.2837], ["N", 0.7619, 0.5484, 0.3356], ["Si", 0.7886, 0.1205, 0.1481], ["Si", 0.7679, 0.312, 0.7825], ["O", 0.5594, 0.1451, 0.2976], ["N", 0.9505, 0.6226, 0.941], ["O", 0.7135, 0.4133, 0.0615], ["N", 0.9804, 0.364, 0.2571], ["Si", 0.0182, 0.943, 0.356], ["Ti", 0.3712, 0.3974, 0.2144], ["O", 0.6117, 0.5333, 0.1838], ["N", 0.0576, 0.0812, 0.3715], ["N", 0.7977, 0.704, 0.7849], ["Ti", 0.9711, 0.1866, 0.2852], ["O", 0.1999, 0.6866, 0.5141], ["O", 0.8756, 0.7367, 0.3539], ["Si", 0.9612, 0.3379, 0.1105], ["Si", 0.5893, 0.8661, 0.3249], ["Si", 0.4902, 0.0918, 0.3906], ["N", 0.793, 0.9802, 0.0903], ["O", 0.3948, 0.773, 0.133], ["O", 0.3743, 0.4407, 0.8147], ["N", 0.0847, 0.2948, 0.6092], ["O", 0.5206, 0.9574, 0.3986], ["O", 0.5805, 0.8888, 0.1879], ["N", 0.9315, 0.2043, 0.471], ["Si", 0.5886, 0.245, 0.2127], ["Si", 0.2757, 0.2122, 0.335], ["O", 0.8016, 0.0158, 0.8593], ["Si", 0.4972, 0.6204, 0.6978], ["Ti", 0.8088, 0.2702, 0.5609], ["O", 0.0188, 0.7294, 0.7688], ["N", 0.88, 0.2748, 0.7099], ["O", 0.9582, 0.9001, 0.2376], ["Ti", 0.817, 0.8119, 0.4823], ["O", 0.2111, 0.6241, 0.1288], ["N", 0.4996, 0.4756, 0.6519], ["N", 0.7367, 0.5986, 0.9811], ["O", 0.004, 0.7553, 0.5478], ["N", 0.2091, 0.2027, 0.4617], ["O", 0.9433, 0.9175, 0.7033], ["O", 0.0728, 0.2433, 0.8293], ["N", 0.7995, 0.6585, 0.5405], ["Si", 0.9188, 0.969, 0.8285], ["Si", 0.8169, 0.6511, 0.2583], ["Si", 0.6472, 0.4785, 0.2993], ["Si", 0.0336, 0.8177, 0.6711], ["N", 0.5366, 0.7324, 0.3028], ["O", 0.5526, 0.5163, 0.384], ["O", 0.9321, 0.4786, 0.4592], ["O", 0.7337, 0.4498, 0.7841], ["N", 0.284, 0.4928, 0.5993], ["N", 0.6698, 0.1868, 0.1111], ["O", 0.0138, 0.0427, 0.8815], ["Si", 0.3776, 0.4219, 0.6776], ["Si", 0.8614, 0.5593, 0.026], ["O", 0.0525, 0.6092, 0.358], ["O", 0.0323, 0.117, 0.1624], ["Si", 0.5238, 0.7611, 0.1569], ["Ti", 0.3446, 0.1547, 0.5457], ["Si", 0.0199, 0.4685, 0.3617], ["Si", 0.013, 0.3129, 0.7284], ["Ti", 0.1967, 0.3643, 0.5353], ["Ti", 0.8148, 0.8951, 0.2269], ["O", 0.7154, 0.8817, 0.3668], ["O", 0.1377, 0.4902, 0.9457]]}, "run_times": ["r²SCAN and HSE06 on the channel's crystal in our DFT code (8 atoms): 8 s on 16 vCPUs (Intel Xeon).", "melt, quench and vibrations of the glass with PET-MAD, 6 runs (123 atoms): 1,747 to 1,955 s each on 4 vCPUs (AMD EPYC).", "r²SCAN relaxation of the glass in our DFT code, 6 runs (123 atoms): 165 to 798 s each on 16 vCPUs (Intel Xeon).", "levels of the glass in our DFT code, once with HSE06 and twice with dielectric-dependent PBE0, 6 runs (123 atoms): 426 to 1,666 s each on 16 vCPUs (Intel Xeon).", "melt and quench of the insulator on the channel with PET-MAD, 10 runs (288 atoms): 859 to 1,303 s each on 16 vCPUs (AMD EPYC, Intel Xeon).", "r²SCAN relaxation of the stack in our DFT code, 10 runs (384 atoms): 230 to 464 s each on 16 vCPUs (Intel Xeon)."]}